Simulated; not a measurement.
{"material": "A monolayer of SnS, of SnS's type, at +4% strain along x (with y held)", "series": ["A monolayer of SnS: the strain along x (with y held) changes"], "method": "Plane-wave PAW DFT in VASP, with static nuclei and a dipole correction, for a free-standing layer. It's relaxed in r²SCAN+rVV10 at 500 eV and 10×10 k-points, and everything is relaxed again in each of r²SCAN, PBEsol and LDA. The strain is from each method's own relaxed lattice (positive is tensile), and is held. No larger cell was tried, so an antipolar or other form could lie lower. HSE06 gives single points on the r²SCAN+rVV10 structures, at 350 eV and 8×8 k-points. Levels are generalised Kohn–Sham ones, on the mesh and the lines of symmetry, or for HSE06 on its mesh and at the main method's edges and valleys. Spin–orbit coupling is left out unless it's named, and starts with spin were tried in r²SCAN+rVV10. The layer's type of structure is assumed, and it may never have been made in that form. The polar form is tested by shaking it and relaxing it again without symmetry, in one cell. A reversal is the same in every cell, on the polar form's lattice. Its path is a climbing-image elastic band without symmetry, by way of the lowest of several forms that lie midway between the polarities. Any other of those that lies under that band's top gets a band too, and the lowest top, to within 1%, is the barrier. It's tested for a lower way beside it, by its curvatures or, if it's a midway form, by a shake. HSE06's barrier is only the highest of its energies at the summits and wells of r²SCAN+rVV10's path, and not its own saddle's. Real layers switch by nuclei and moving walls, so the barrier gives no coercive field or Curie temperature. The FFT grids are set by hand, so that compared runs share them, and VASP warns wherever one is under its accurate size.", "definitions": "The layer has two puckered planes, in a rectangular cell of 4 atoms. Its polar shift is the metals' along x (armchair), against the chalcogens that they face across the layer. The polarisation is the dipole per area, from Berry phases on the straight way from no shift, and the effective charge is a metal's share of that dipole over the shift. The barrier is the top of the path over the polar form, with that form's lattice held.", "known_errors": ["Against measurements, r²SCAN+rVV10's mean absolute error, as a share of their mean, is 0.4% for lattice constants (16 values; 8% in changes between like cases, with 15 of 16 the right way; mark met); 21% for polar displacements in the types of NbOI₂ and CuInP₂S₆ (8 values, mostly too low; 33% in changes between like cases, with 5 of 5 the right way; mark missed); 5% for the metals' pairing in NbOI₂'s type (3 values, mostly too high; 16% in changes between like cases, with 3 of 3 the right way; mark met); and it's right on whether one cell is polar, antipolar or centred for 17 of 17 compounds (mark met). The marks are our own, and were set beforehand. Nearly all those measurements are of bulk crystals, and some at room temperature. They don't include the lattices of SnS, SnSe, GeS or GeSe, on which the methods differ far more.", "Polarisations and barriers weren't checked against measurements. In an early sample of these monolayers, r²SCAN+rVV10's barriers differ from the RPA's by 4.6% (4 cases, mostly above, and 8% at worst). A barrier depends steeply on the lattice. Repeats with other shakes and four times the search found no lower form, and moved the relaxed barriers by up to 0.2 meV a cell in SnS, GeSe and In₂Se₃, and 2.5 meV (0.9%) in CuInP₂S₆.", "In an early sample, Quantum ESPRESSO differs from VASP by 0.1% (2 cases, mostly below, and 0.8% at worst) in the polarisation, and 3.0% (2 cases, and 47% at worst) in the barrier. Each such percentage is the sum of the differences' sizes over the sum of the values'. A later case can differ by more than the sample's worst.", "Band edges and gaps weren't checked against measurements. These methods' gaps, HSE06's included, are usually under a free layer's quasiparticle gap."], "verdict": {"r²SCAN+rVV10": "The polar form is a local minimum.", "r²SCAN": "The polar form is a local minimum.", "PBEsol": "The polar form is a local minimum.", "LDA": "The polar form is a local minimum.", "methods_agree_on_whether_it_has_a_stable_polar_form": "yes"}, "form_relaxed_from_a_polar_start": {"r²SCAN+rVV10": {"lattice_A": [4.509, 3.965], "thickness_A": 2.92, "polar_shift_A": 0.523}, "r²SCAN": {"lattice_A": [4.664, 3.946], "thickness_A": 2.91, "polar_shift_A": 0.609}, "PBEsol": {"lattice_A": [4.251, 4.045], "thickness_A": 2.79, "polar_shift_A": 0.298}, "LDA": {"lattice_A": [4.189, 4.001], "thickness_A": 2.81, "polar_shift_A": 0.267}, "r²SCAN+rVV10_bonds_A": ["Sn: 1 S at 2.57, 2 S at 2.66, 2 S at 3.44"], "tension_along_x_and_y_N_per_m": {"r²SCAN+rVV10": [0.54, 0.63], "r²SCAN": [0.46, 0.59], "PBEsol": [0.87, 0.74], "LDA": [0.93, 0.72]}, "polarisation_pC_per_m": {"r²SCAN+rVV10": 386.0, "r²SCAN": 419.0, "PBEsol": 255.0, "LDA": 243.0, "HSE06": 384.0}, "effective_charge_e": {"r²SCAN+rVV10": 4.1, "r²SCAN": 4.0, "PBEsol": 4.6, "LDA": 4.8, "HSE06": 4.1}, "gap_eV": {"r²SCAN+rVV10": 1.915, "r²SCAN": 1.987, "PBEsol": 1.267, "PBEsol with spin–orbit coupling": 1.2, "LDA": 1.185, "HSE06": 2.275}, "valence_and_conduction_edges_against_the_vacuum_above_eV": {"r²SCAN+rVV10": [-5.067, -3.151], "r²SCAN": [-5.133, -3.146], "PBEsol": [-4.608, -3.341], "PBEsol with spin–orbit coupling": [-4.611, -3.411], "LDA": [-4.718, -3.533], "HSE06": [-5.255, -2.98]}, "their_places": {"r²SCAN+rVV10": ["Γ", "0.80 of the way from Γ to Y"], "PBEsol with spin–orbit coupling": ["0.79 of the way from Γ to X", "0.80 of the way from Γ to Y"], "HSE06": ["Γ", "0.80 of the way from Γ to Y"]}}, "other_forms'_energies_on_that_lattice_meV_per_cell": {"with no polar shift": {"r²SCAN+rVV10": 244.81, "r²SCAN": 391.48, "PBEsol": 32.56, "LDA": 23.8, "HSE06": 231.31}, "with the shift turned along y": {"r²SCAN+rVV10": 224.57, "r²SCAN": 360.38, "PBEsol": 29.89, "LDA": 22.52}, "with the cell's two metals shifted opposite ways": {"r²SCAN+rVV10": 103.07, "r²SCAN": 121.41, "PBEsol": 32.49, "LDA": "relaxes to no shift"}, "relaxed from a start with the two planes slid opposite ways, and the metals close together between the chalcogens": {"r²SCAN+rVV10": 295.13, "r²SCAN": 233.81, "PBEsol": 332.84, "LDA": 372.32}}, "reversal_with_the_lattice_held": {"barrier_meV_per_cell": {"r²SCAN+rVV10": 171.06, "r²SCAN": 258.5, "PBEsol": 29.89, "LDA": 22.52, "HSE06": 160.81}, "methods_agree_that_the_top_is_above_the_polar_form": "yes", "route": {"r²SCAN+rVV10": "By the form with the cell's two metals shifted opposite ways, with a top on each side of that.", "r²SCAN": "By the form with the cell's two metals shifted opposite ways, with a top on each side of that.", "PBEsol": "By the form with the shift turned along y, which is its top to within 0.5 meV.", "LDA": "By the form with the shift turned along y, which is its top to within 0.5 meV."}, "r²SCAN+rVV10_path": {"note": "The second half is the first one's image.", "distance_over_all_atoms_A": [0.0, 0.16, 0.35, 0.56, 0.8, 1.01], "energy_meV_per_cell": [0.0, 33.0, 117.6, 171.1, 125.4, 103.1], "polar_shift_A": [0.52, 0.43, 0.33, 0.17, 0.04, 0.0], "bonds_at_the_top_A": ["Sn: 1 S at 2.54, 1 S at 2.79, 1 S at 2.93, 1 S at 3.13, 1 S at 3.25", "Sn: 1 S at 2.55, 1 S at 2.69, 1 S at 2.74, 1 S at 3.33, 1 S at 3.37"], "largest_force_left_at_the_top_eV_per_A": 0.016}}, "r²SCAN+rVV10_structure_relaxed_from_a_polar_start": {"cell_A": [[4.5093, 0.0, 0.0], [0.0, 3.9647, 0.0], [0.0, 0.0, 17.0]], "fractional_positions": {"Sn": "0.1035 0.0000 0.5859; 0.6035 0.5000 0.4141", "S": "0.4874 0.5000 0.5622; 0.9874 0.0000 0.4378"}}, "run_times": ["r²SCAN+rVV10 relaxation in VASP, 3 runs (4 atoms): 480 to 1,069 s each on 16 vCPUs (AMD EPYC).", "r²SCAN+rVV10 relaxation in VASP, 6 runs (4 atoms): 237 to 1,038 s each on 8 vCPUs (AMD EPYC, Intel Xeon).", "r²SCAN+rVV10 single point and bands in VASP (4 atoms): 173 s on 16 vCPUs (AMD EPYC).", "r²SCAN+rVV10 elastic band in VASP (4 atoms): 1,889 s on 32 vCPUs (AMD EPYC).", "r²SCAN+rVV10 Berry phases in VASP (4 atoms): 427 s on 16 vCPUs (AMD EPYC).", "r²SCAN relaxation in VASP, 6 runs (4 atoms): 194 to 591 s each on 8 vCPUs (AMD EPYC, Intel Xeon).", "r²SCAN single point and bands in VASP (4 atoms): 151 s on 16 vCPUs (AMD EPYC).", "r²SCAN relaxation in VASP, 2 runs (4 atoms): 349 to 600 s each on 16 vCPUs (AMD EPYC, Intel Xeon).", "r²SCAN elastic band in VASP (4 atoms): 1,622 s on 32 vCPUs (AMD EPYC).", "r²SCAN Berry phases in VASP (4 atoms): 362 s on 16 vCPUs (AMD EPYC).", "PBEsol relaxation in VASP, 8 runs (4 atoms): 75 to 471 s each on 8 vCPUs (AMD EPYC, Intel Xeon).", "PBEsol single point and bands in VASP (4 atoms): 59 s on 16 vCPUs (AMD EPYC).", "PBEsol single point and bands with spin–orbit coupling in VASP (4 atoms): 127 s on 32 vCPUs (Intel Xeon).", "PBEsol elastic band in VASP (4 atoms): 270 s on 32 vCPUs (Intel Xeon).", "PBEsol Berry phases in VASP (4 atoms): 225 s on 16 vCPUs (AMD EPYC).", "LDA relaxation in VASP, 8 runs (4 atoms): 89 to 451 s each on 8 vCPUs (AMD EPYC, Intel Xeon).", "LDA single point and bands in VASP (4 atoms): 37 s on 16 vCPUs (Intel Xeon).", "LDA elastic band in VASP (4 atoms): 390 s on 32 vCPUs (AMD EPYC).", "LDA Berry phases in VASP (4 atoms): 237 s on 16 vCPUs (AMD EPYC).", "HSE06 single point in VASP, 4 runs (4 atoms): 502 to 1,947 s each on 32 vCPUs (AMD EPYC).", "r²SCAN+rVV10 single points with spin in VASP (4 atoms): 556 s on 16 vCPUs (AMD EPYC).", "r²SCAN+rVV10 single points with spin in VASP (4 atoms): 596 s on 8 vCPUs (AMD EPYC).", "HSE06 Berry phases in VASP (4 atoms): 1,830 s on 16 vCPUs (AMD EPYC)."]}